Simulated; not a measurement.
{"material": "amorphous Si₅₃Al₄₇ oxynitride with 39% N", "nominal_atomic_percent": {"Al": 18.97, "N": 23.26, "O": 36.37, "Si": 21.4}, "how_its_cells_were_made": "The learned potential PET-MAD-S 1.6 cooled 6 melts of about 100 atoms (starting temperature 3800 to 4200 K) at 84 to 92 K/ps, with its pressure corrected to DFT's, to 45% of their starting temperature, and then to 300 K in a few ps. VASP, in r²SCAN+rVV10 without spin, then relaxed each glass's atoms and volume at 0 K. Springs kept the hot anions from pairing. So fast a quench leaves more disorder than a real glass has, and the composition may really crystallise or unmix.", "cell": "Number 3 of 6. One cell's values scatter about the glass's.", "atoms_in_the_cell": {"Al": 19, "N": 23, "O": 36, "Si": 21}, "structure": {"method": "A learned potential's quench, last relaxed in r²SCAN+rVV10 by our DFT code.", "cubic_cell_side_angstrom": 10.394, "positions_angstrom": {"Al": [[8.44, 5.49, 7.58], [5.18, 9.5, 9.18], [0.72, 7.24, 8.05], [8.54, 7.38, 2.55], [1.03, 8.83, 3.17], [0.58, 2.51, 1.86], [10.35, 5.59, 2.9], [0.44, 3.08, 4.67], [6.35, 1.7, 0.53], [3.18, 3.6, 0.4], [0.27, 7.96, 0.73], [4.46, 6.13, 5.16], [5.78, 4.78, 9.61], [5.93, 2.45, 3.45], [1.46, 4.56, 8.0], [8.26, 4.93, 4.41], [7.15, 10.27, 2.54], [2.38, 9.39, 10.26], [6.57, 7.12, 8.52]], "N": [[7.9, 1.23, 6.71], [8.56, 5.54, 2.28], [0.69, 8.7, 9.29], [8.58, 2.49, 8.61], [6.12, 0.89, 9.14], [1.95, 0.47, 6.04], [0.06, 7.38, 2.63], [7.87, 4.09, 6.25], [7.6, 3.06, 0.74], [4.79, 3.09, 10.04], [8.73, 10.13, 9.06], [3.6, 8.55, 9.25], [3.72, 7.52, 6.61], [4.98, 6.18, 8.77], [5.68, 1.07, 2.15], [2.48, 8.8, 4.36], [3.31, 0.92, 3.43], [0.94, 7.94, 6.35], [7.06, 8.45, 2.67], [5.69, 7.66, 5.03], [4.5, 3.55, 2.95], [5.99, 2.03, 5.21], [7.77, 7.13, 7.12]], "O": [[4.53, 9.01, 2.67], [2.71, 6.1, 4.8], [5.74, 8.88, 7.59], [7.66, 0.17, 0.9], [10.02, 10.03, 6.96], [6.04, 5.08, 1.19], [1.74, 4.08, 9.77], [1.16, 0.85, 8.63], [10.16, 2.04, 0.44], [3.45, 5.19, 1.12], [10.32, 2.12, 3.34], [2.38, 2.56, 1.65], [10.21, 2.69, 6.25], [7.77, 0.87, 3.8], [3.68, 0.09, 0.62], [0.81, 6.46, 0.03], [2.24, 6.19, 8.2], [8.9, 8.2, 0.71], [0.01, 9.71, 4.32], [6.63, 8.51, 9.84], [2.1, 3.11, 7.34], [3.69, 1.27, 8.06], [9.6, 4.45, 10.05], [0.7, 4.41, 1.79], [8.17, 6.77, 4.52], [7.37, 5.43, 9.03], [10.29, 5.53, 7.76], [7.16, 3.8, 3.35], [5.66, 3.21, 7.66], [2.15, 3.25, 4.35], [7.37, 9.43, 5.49], [4.51, 10.08, 5.58], [4.93, 6.37, 3.12], [5.35, 4.73, 5.55], [1.43, 9.2, 1.4], [10.05, 4.69, 4.4]], "Si": [[4.64, 5.05, 2.16], [4.22, 0.16, 2.16], [0.61, 4.92, 0.24], [3.08, 2.63, 3.22], [2.33, 7.52, 5.5], [3.06, 10.35, 4.84], [10.37, 10.04, 8.53], [7.43, 7.78, 5.61], [4.91, 8.67, 6.22], [8.0, 9.29, 10.34], [3.66, 7.1, 8.35], [8.76, 2.69, 6.89], [6.15, 3.47, 6.12], [7.48, 4.39, 1.8], [7.19, 0.7, 5.3], [9.0, 2.95, 10.17], [7.76, 0.96, 8.37], [2.14, 1.48, 7.44], [0.65, 9.59, 5.8], [5.6, 7.94, 3.27], [4.94, 2.12, 8.64]]}}, "density": {"method": "The volume that VASP's r²SCAN+rVV10 gave after the learned potential's quench.", "known_error": "It was 4% from the measured density (root mean square) in 45 oxide glasses and dense films.", "g_per_cm3": 2.96}, "thermal_conductivity": {"method": "Calculated by the harmonic theory of Allen and Feldman, in r²SCAN+rVV10 without spin, by our plane-wave PAW DFT code. That relaxed the cell's atoms again at its volume, to 0.003 eV/Å, and found its force constants by perturbation theory, at 500 eV and Γ. They were interpolated to 4×4×4 wavevectors, with the long-ranged forces of the Born charges. A mode's diffusivity sums its couplings to the others by the heat flux, and we gave that sum's delta function a Gaussian's standard deviation of 1.6 meV, which is four spacings of the lower half of the modes. The modes have Bose–Einstein statistics, and the structure is frozen at every temperature. Anharmonicity, the long free paths of sound waves, any electrons' heat and a film's interfaces are left out.", "known_error": "It usually reads low, and it failed its check on films. For about 55 bulk oxide glasses at room temperature, it gave a median 0.8 of the measured value, and 0.65 to 1.1 for eight in ten. About a quarter of those were measured as diffusivities, which we multiplied by our own heat capacities. For 19 oxide and nitride films the median was 0.8 too, but that range was 0.5 to 1.6, and it predicted the changes between one laboratory's films no better than assuming none. In–Zn and In–Ga–Zn oxides read 0.45 to 0.75, and no oxide of Hf or Zr could be checked. Other temperatures are nearly unchecked, and the cold values can be much lower still, as Si₃N₄'s was at 100 K.", "at_300_k_w_per_m_k": 1.22, "along_x_y_and_z_at_300_k_w_per_m_k": [1.22, 1.22, 1.22], "by_temperature_w_per_m_k": {"100 K": 0.479, "150 K": 0.751, "200 K": 0.956, "250 K": 1.11, "300 K": 1.22, "400 K": 1.37, "500 K": 1.46, "600 K": 1.52}}, "dielectric_response": {"method": "Perturbation theory in r²SCAN+rVV10 by our DFT code, on a shifted 2×2×2 mesh, with the ions' part from the harmonic modes at Γ. One soft mode can dominate that part in a cell.", "known_error": "These weren't themselves checked against measurements. In 356 oxide cells both constants were a median 2% above those of a method in VASP, whose static constant erred by about 25% against measured oxides. That one was 1.6 to 1.8 times too high for five of nine films with much La or Zr, and only 0.4 to 0.6 of the four highest measured constants, those of Nb₂O₅, SrTa₂O₆, LaLuO₃ and a bismuth borate.", "electronic_dielectric_constant": 3.18, "static_dielectric_constant": 8.2, "mean_born_charges_e": {"Al": 2.77, "N": -2.22, "O": -1.89, "Si": 3.17}}, "run_times": ["r²SCAN+rVV10 relaxation, perturbation theory with a field and Allen–Feldman sums in our DFT code (99 atoms): 343 s on 16 vCPUs (AMD EPYC)."]}